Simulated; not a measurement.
{"formula": "Al4SiC4", "space_group": "P6_3mc", "property": "Seebeck coefficient against doping and temperature", "of": {"carriers": "electrons"}, "method": {"name": "Boltzmann equation at a constant relaxation time, on r²SCAN's bands with spin–orbit coupling", "program": "The DFT code and BoltzTraP2 26.3.1", "known_error": "In our only tests with gaps over 1 eV in r²SCAN, on three oxides and TiCoSb, whose gaps reach 2.2 eV, it fell short of all 14 measured coefficients, typically by a third. Our checks add no k-points between the lines that a note describes, so a value can occasionally be off by several times what they show, above all where many bands cross near an edge, as in a supercell."}, "notes": ["Each mass is that of one parabolic band with as many electrons and the same conductivity or Seebeck coefficient.", "The values without an axis are for grains of all orientations side by side.", "While one sign of carrier conducts, the coefficient depends on how the relaxation time changes with energy, and not on its length. The second set of values has scattering in proportion to the density of states, which in doped crystals missed measurements by more, nearly always falling short, and sometimes had the wrong sign.", "The highest power factor is sought among the dopings of 10¹⁷ to 10²¹ per cm³ that give the coefficient the carriers' own sign, and leave the Fermi level within 0.5 eV of the gap.", "Doping only moves the Fermi level in the static crystal's bands, which is crude at 10²¹ per cm³. Phonon drag and polarons are left out, and whether the crystal can be so doped or so heated isn't calculated.", "The remaining notes are on the crystal's structure and ground state.", "The gap in r²SCAN is typically 20 to 30% too narrow, by our tests."], "caution": "The crystal's structure or ground state is in some doubt; see the notes after the results.", "structure": {"cell": {"a": 3.276, "c": 21.689}, "sites": [["Al", "2a", 0, 0, 0], ["Al", "2b", "1/3", "2/3", 0.0849], ["Al", "2b", "1/3", "2/3", 0.3035], ["Al", "2b", "1/3", "2/3", 0.8956], ["Si", "2a", 0, 0, 0.1858], ["C", "2a", 0, 0, 0.1], ["C", "2a", 0, 0, 0.3488], ["C", "2b", "1/3", "2/3", 0.2132], ["C", "2b", "1/3", "2/3", 0.9836]], "relaxed_in": "r²SCAN", "starting_structure": "a measured one from the Crystallography Open Database"}, "values": {"net_doping_per_cm3": [1e+18, 1e+19, 1e+20, 1e+21], "seebeck_coefficient_microvolt_per_K": {"300 K": [-459, -265, -102, -26], "600 K": [-554, -357, -174, -50], "900 K": [-610, -413, -223, -71]}, "seebeck_coefficient_with_scattering_by_density_of_states_microvolt_per_K": {"300 K": [-410, -218, -64, -21], "600 K": [-497, -301, -121, -37], "900 K": [-551, -354, -168, -51]}, "seebeck_coefficient_by_axis_microvolt_per_K": {"a": {"300 K": [-461, -267, -104, -28], "600 K": [-560, -363, -181, -54], "900 K": [-618, -421, -232, -76]}, "c": {"300 K": [-451, -257, null, null], "600 K": [null, null, null, null], "900 K": [null, null, null, null]}}, "conductivity_over_relaxation_time_1e18_per_ohm_m_s": {"300 K": [0.082, 0.81, 7.8, 59], "600 K": [0.077, 0.76, 7.4, 58], "900 K": [0.072, 0.71, 6.9, 57]}, "conductivity_over_relaxation_time_by_axis_1e18_per_ohm_m_s": {"a": {"300 K": [0.095, 0.95, 9.2, 81], "600 K": [0.092, 0.92, 9.0, 80], "900 K": [0.089, 0.89, 8.7, 79]}, "c": {"300 K": [0.056, 0.55, null, null], "600 K": [null, null, null, null], "900 K": [null, null, null, null]}}, "undoped_seebeck_coefficient_microvolt_per_K": {"900 K": -620}, "undoped_seebeck_coefficient_with_scattering_by_density_of_states_microvolt_per_K": {"900 K": -818}, "undoped_seebeck_coefficient_by_axis_microvolt_per_K": {"a": {"900 K": -577}, "c": {"900 K": null}}, "undoped_conductivity_over_relaxation_time_1e18_per_ohm_m_s": {"900 K": 0.0019}, "undoped_conductivity_over_relaxation_time_by_axis_1e18_per_ohm_m_s": {"a": {"900 K": 0.0025}, "c": {"900 K": null}}, "undoped_carriers_of_each_sign_per_cm3": {"900 K": 2.3e+16}, "fermi_level_above_the_conduction_band_bottom_eV": {"300 K": [-0.07, -0.01, 0.09, 0.38], "600 K": [-0.2, -0.08, 0.07, 0.38], "900 K": [-0.36, -0.18, 0.03, 0.37]}, "conductivity_mass_in_electron_masses": {"300 K": [0.34, 0.35, 0.36, 0.48], "600 K": [0.37, 0.37, 0.38, 0.49], "900 K": [0.39, 0.39, 0.41, 0.5]}, "seebeck_mass_in_electron_masses": {"300 K": [0.76, 0.77, 0.79, 0.86], "600 K": [0.8, 0.8, 0.82, 0.84], "900 K": [0.83, 0.83, 0.84, 0.82]}, "highest_power_factor_over_relaxation_time_1e10_W_per_m_K2_s": {"300 K": 8.2, "600 K": 23, "900 K": 41}, "doping_at_that_power_factor_per_cm3": {"300 K": 6e+19, "600 K": 2e+20, "900 K": 3e+20}, "seebeck_coefficient_at_that_power_factor_microvolt_per_K": {"300 K": -131, "600 K": -126, "900 K": -143}, "gap_of_these_bands_eV": 1.47}, "ground_state": {"method": "r²SCAN", "program": "dft", "energy_above_hull_meV_per_atom": 51, "magnetic_order": "none"}, "notes_on_the_results": {"notes": ["The bands have a gap of 1.47 eV, against a gap of 1.47 eV without spin–orbit coupling.", "The sums count the calculated bands' states within 1.2 eV of the band edges, with BoltzTraP2's limit on the Fermi function's argument (fd._FD_XMAX) set to 60. For the second set, our script finds the mean squared velocity at each energy in bins of 0.005 meV, on up to eight randomly shifted k-meshes.", "BoltzTraP2 interpolated the bands from 253 k-points that symmetry leaves distinct, and misses further points near the edges by about 3 meV. The crystal's lattice planes lie up to 21.7 Å apart, so each k-point near a band edge was put on a line of 16 across the zone, at right angles to those planes. As a check, the sums were repeated with lines of half as many, and with a Fourier series that is smoother from one line to the next, each time with other random shifts. That changes the given tables of Seebeck coefficients and conductivities by 5% or less, with a coefficient's size taken as at least 86 μV/K and at most 500. Any that it changes by over 5%, or doesn't give, is null, as is an axis's coefficient wherever its conductivity is. So is any mass or power factor that rests on one, or itself changes by over 10%, or whose best doping isn't settled.", "The undoped values hang on the gap, and the coefficient above all on the assumption that electrons and holes have the same relaxation time. At 900 K they hold only for a perfect crystal, since a real one's defects can outnumber so few carriers. At 300 and 600 K so few carriers cross the gap that they aren't given.", "The remaining notes are on the crystal's structure and ground state.", "Learned potentials relaxed some other structures of this formula and put them higher, and DFT didn't calculate them, so one may still be lower."]}, "run_times": {"this_property": ["r²SCAN+SOC single point with band energies, 4 runs (18 atoms, 98 k-points): from 13 s (bands at 32 k-points) to 2.5 min (bands at 166 k-points) on 16 vCPUs, summing to 3.3 min.", "BoltzTraP2, band interpolation and Boltzmann transport, 3 runs (18 atoms, 24 bands): from 55 s (145 irreducible k-points) to 2.0 min (253 irreducible k-points) on 4 vCPUs (AMD EPYC), summing to 4.3 min.", "Together these used 70 vCPU-minutes."]}}